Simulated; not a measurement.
{"formula": "Ba4SnTe5", "space_group": "I4", "property": "piezoelectric response", "method": {"name": "r²SCAN+rVV10, from the Berry phases and stresses of strained cells, the Born charges and the vibrations at Γ, at 0 K, with the response to a field in r²SCAN", "program": "dft", "known_error": "In our tests of r²SCAN on three crystals like wurtzite, d₃₃ was 2 to 20% from the measured one, and a soft crystal's coefficients, or those whose electrons' and atoms' parts largely cancel, can be much further off."}, "notes": ["The coefficients are the independent ones of one domain, in Voigt's notation, with x along a and y in the plane of a and b. e is for a held strain, and d for a free crystal. Both change sign in the inverted crystal.", "The values leave out spin–orbit coupling.", "The remaining notes are on the crystal's structure and ground state.", "The gap in r²SCAN+rVV10 is typically 20 to 30% too narrow, by our tests.", "With spin–orbit coupling a gap in r²SCAN+rVV10 is usually too narrow, so it needn't be nearer the real one than the gap without."], "caution": "Some of these results are doubtful; see the notes after them.", "structure": {"cell": {"a": 10.909, "c": 6.965}, "sites": [["Ba", "8c", 0.098, 0.2999, 0], ["Sn", "2a", 0, 0, 0.471], ["Te", "2a", 0, 0, 0.0463], ["Te", "8c", 0.0964, 0.2888, 0.4989]], "relaxed_in": "r²SCAN+rVV10", "starting_structure": "a calculated one from the Alexandria database"}, "values": {"largest_longitudinal_e_C_per_m2": 0.17, "largest_longitudinal_d_pC_per_N": 6.0, "largest_shear_d_pC_per_N": 13.9, "size_of_hydrostatic_d_pC_per_N": 3.2, "largest_longitudinal_g_mV_m_per_N": 33.2, "largest_thickness_coupling_k2_percent": 0.4, "largest_shear_thickness_coupling_k2_percent": 0.8, "largest_clamped_film_e31f_C_per_m2": 0.2, "largest_harvesting_figure_GPa": 0.18, "e_C_per_m2": {"e14": 0.08, "e15": -0.13, "e31": -0.08, "e33": -0.15}, "d_pC_per_N": {"d14": 7.8, "d15": -13.9, "d31": -0.7, "d33": -1.8}, "elastic_constants_GPa": {"C11": 72.8, "C12": 17.1, "C13": 8.1, "C33": 74.9, "C44": 9.6, "C66": 20.3, "C16": -12.6}}, "ground_state": {"method": "r²SCAN+rVV10", "program": "dft", "energy_above_hull_meV_per_atom": 34, "magnetic_order": "none"}, "notes_on_the_results": {"notes": ["The longitudinal e is largest in size along any direction 40° from c, at −0.17 C/m². Of that, +0.03 comes from the electrons with the atoms held, and −0.20 from the atoms' shifts, to which the vibration at 119 cm⁻¹ (53% Sn and 38% Te, by kinetic energy) gives −0.13.", "A plate's most nearly longitudinal thickness vibration has a coupling k² of up to 0.4%, with the plate's normal along (x, y, z) = (−0.22, 0.68, 0.70). Along it, the static permittivity with the cell held is 19.8, and the stiffness against stretching is 47 GPa. A shear thickness vibration's k² is up to 0.8%, with the normal along any direction normal to c. Its motion is along (x, y, z) = (0.00, 0.00, 1.00) if the normal lies along x, with an e of 0.13 C/m² in size and a stiffness at zero field of 9.6 GPa. The static permittivity along that normal is 27.1.", "In a film that its substrate holds in the plane, the transverse coefficient e₃₁,f, which is the charge on its faces for a stretch in the plane, is up to 0.20 C/m² in size, with the film's normal along (x, y, z) = (0.66, 0.66, 0.35). With that normal, e₃₁,f is +0.20 C/m² for a stretch along (x, y, z) = (−0.50, 0.03, 0.87), against 0.00 for one across that. Of the +0.20, +0.07 comes from the electrons with the atoms held, and +0.13 from the atoms' shifts, to which the vibration at 42 cm⁻¹ (61% Sn, 27% Te and 12% Ba, by kinetic energy) gives +0.32. The harvesting figure e₃₁,f²/ε is up to 0.18 GPa, with the normal along (x, y, z) = (0.75, 0.54, 0.39), where the film's relative permittivity is 24.9.", "In size, the largest longitudinal d is 6.0 pC/N, along any direction 52° from c. The largest voltage coefficient g of a plate with electrodes on its faces, which is d over the free crystal's permittivity, both along its normal, is 33.2 mV m/N, along any direction 42° from c. The largest shear coefficient of any cut is 13.9 pC/N in size, with the field along any direction normal to c, and the shear in a plane that contains the field. The hydrostatic coefficient, which is the polarisation that an equal pressure on all sides gives, is 3.2 pC/N in size. For a field along the polar axis, in whichever sense gives the larger result, the least of the three principal strain coefficients is 0.7 pC/N. That is no further from zero than its error of 0.8 pC/N, so its sign isn't settled."]}, "run_times": {"this_property": ["r²SCAN+rVV10 finite-difference Γ-point phonons with their ground state (10 atoms, 45 k-points): 3.8 min on 16 vCPUs (Intel Xeon).", "r²SCAN DFPT permittivity and Born charges with their ground state (10 atoms, 45 k-points, 6×6×6 k-mesh for the density and further k-points of its own for the field's response): 66 s on 16 vCPUs (AMD EPYC).", "r²SCAN+rVV10 single point with Berry-phase polarisation, 3 runs (10 atoms, 4×4×4 k-mesh): 24 to 38 s each on 4 vCPUs (Intel Xeon), summing to 99 s.", "r²SCAN+rVV10 single point with Berry-phase polarisation, 2 runs (10 atoms, 4×4×4 k-mesh): 19 to 26 s each on 16 vCPUs (Intel Xeon).", "Together these used 97 vCPU-minutes."]}}